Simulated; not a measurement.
{"series": "F, at the dangling bond that H102 leaves in a stack of HfO₂/SiO₂ on Si(001), and in stacks of the same bonding, by the channel's share of Ge", "what_changes": "the channel's share of Ge", "about": "These values are gathered from the members' own records, and the series may have further members that aren't given here. A pair of members is compared in the methods that have both. The methods disagree on it if two put it in opposite orders, each by more than any stated margin, and it's otherwise too close to tell if one is within that margin. Signs are counted likewise. A percentage is null where the mean size is within the margin. Agreement between methods doesn't show that they're right.", "quantities": [{"quantity": "the binding energy against the free atoms or radicals, in eV, with the Fermi level at mid-gap in the material that each member names", "methods_and_checks": [{"for": ["0%: a dangling bond on Si, backed by two Si and one O, with Si"], "about": "Plane-wave PAW DFT, with waves that fade out about a cutoff of 510 eV and end at 561, the one k-point (¼, ¼, ¼) and 0.01 eV of Gaussian smearing. The meta-GGA r²SCAN and the screened hybrid HSE06 each relaxed all the atoms, at a fixed lattice. The learned potential PET-MAD proposed the forms. Each defect is in its lowest held charge, and a group such as OH is whole unless a note says otherwise. A layer's band edges are calculated apart, in the same functional on a k-mesh, and lined up by the potential at its inner atoms. They are the bulk material's, and lack a thin layer's confinement, though a monolayer's are those of the lone sheet. A crystal's have r²SCAN's shift from spin–orbit coupling, which nothing else has, and a glass's lie in the tails of its bands. Against 10 measured activation energies of H₂'s reaction with dangling bonds and of the H's loss, with zero-point terms, HSE06 was 0.35 eV off on average (16% of their size). That missed our marks, but beat predicting no change between like cases. The others' mean misses were: HISS 0.36 eV (17%), r²SCAN 0.39 eV (18%). At the Si and Ge of a channel, its barriers counted from H₂ in the gas were on average 0.33 eV too low (21%), and its energies to free an H atom 0.48 eV too high (18%). Some of the measured barriers count from H₂ dissolved in the oxide, which could move that first error by 0.1 eV (6%) either way. Those are all in Si, SiGe, SiC or SiO₂, and no other material's, passivant's or step's energy was checked. r²SCAN's anharmonic X–H stretches were on average 2.6% from 12 measured ones, some of them on free surfaces. That failed our check, as it did no better between like cases than predicting no change. Against 10 measured levels of dangling bonds at Si and SiC under SiO₂, HSE06 was 0.58 eV off on average (28% of the gap). That failed our check, as it did no better between like cases than predicting no change. On Si its +1/0 levels were on average 0.31 eV too low (28%), and its 0/−1 levels 0.13 eV too high (12%). On SiC those of a C adatom over a second-layer C, which may not be the measured centre, were 2.01 eV too high (62%). Against 46 measured levels of main-group defects in bulk crystals, placed in the middle of such stacks' channels, HSE06 gave a value for 43, and was 0.13 eV off on average (7% of the gap). That missed our marks, but beat predicting no change between like cases. Against 24 measured levels of transition metals placed likewise, HSE06 was 0.18 eV off on average (13% of the gap). That passed our check. Against 9 measured levels in insulators, which are less surely assigned, HSE06 gave a value for 7, and was 0.54 eV off on average (8% of the insulator's calculated gap), mostly too low. That missed our marks, but beat predicting no change between like cases. Against 36 measured valence offsets at insulators, HSE06 was 0.73 eV off on average (36% of their size), mostly too low. That missed our marks, but beat predicting no change between like cases. HSE06's isotropic hyperfine couplings were a median of 22% from 9 measured ones. That missed our marks, but beat predicting no change between like cases. For HfO₂/SiO₂ on Si(001), the HSE06 barrier for holes from Si into amorphous SiO₂, as a mean over its interfaces, is 0.61 eV (14%) under the median of 4 laboratories' measurements. For HfO₂/SiO₂ on Si(001), the HSE06 barrier for holes from amorphous HfO₂ into amorphous SiO₂, as a mean over its interfaces, is 0.54 eV (53%) under the median of 2 laboratories' measurements. For HfO₂/SiO₂ on Si(001), the HSE06 barrier for electrons from the valence edge of Si into amorphous SiO₂, as a mean over its interfaces, is 0.63 eV (15%) under the median of 2 laboratories' measurements. "}, {"for": ["25%: a dangling bond on Si, backed by one Ge, one O and one Si, with Si₀.₇₅Ge₀.₂₅"], "about": "Plane-wave PAW DFT, with waves that fade out about a cutoff of 510 eV and end at 561, the one k-point (¼, ¼, ¼) and 0.01 eV of Gaussian smearing. The meta-GGA r²SCAN and the screened hybrid HSE06 each relaxed all the atoms, at a fixed lattice. The learned potential PET-MAD proposed the forms. Each defect is in its lowest held charge, and a group such as OH is whole unless a note says otherwise. A layer's band edges are calculated apart, in the same functional on a k-mesh, and lined up by the potential at its inner atoms. They are the bulk material's, and lack a thin layer's confinement, though a monolayer's are those of the lone sheet. A crystal's have r²SCAN's shift from spin–orbit coupling, which nothing else has, and a glass's lie in the tails of its bands. Against 10 measured activation energies of H₂'s reaction with dangling bonds and of the H's loss, with zero-point terms, HSE06 was 0.35 eV off on average (16% of their size). That missed our marks, but beat predicting no change between like cases. The others' mean misses were: HISS 0.36 eV (17%), r²SCAN 0.39 eV (18%). At the Si and Ge of a channel, its barriers counted from H₂ in the gas were on average 0.33 eV too low (21%), and its energies to free an H atom 0.48 eV too high (18%). Some of the measured barriers count from H₂ dissolved in the oxide, which could move that first error by 0.1 eV (6%) either way. Those are all in Si, SiGe, SiC or SiO₂, and no other material's, passivant's or step's energy was checked. r²SCAN's anharmonic X–H stretches were on average 2.6% from 12 measured ones, some of them on free surfaces. That failed our check, as it did no better between like cases than predicting no change. Against 10 measured levels of dangling bonds at Si and SiC under SiO₂, HSE06 was 0.58 eV off on average (28% of the gap). That failed our check, as it did no better between like cases than predicting no change. On Si its +1/0 levels were on average 0.31 eV too low (28%), and its 0/−1 levels 0.13 eV too high (12%). On SiC those of a C adatom over a second-layer C, which may not be the measured centre, were 2.01 eV too high (62%). Against 46 measured levels of main-group defects in bulk crystals, placed in the middle of such stacks' channels, HSE06 gave a value for 43, and was 0.13 eV off on average (7% of the gap). That missed our marks, but beat predicting no change between like cases. Against 24 measured levels of transition metals placed likewise, HSE06 was 0.18 eV off on average (13% of the gap). That passed our check. Against 9 measured levels in insulators, which are less surely assigned, HSE06 gave a value for 7, and was 0.54 eV off on average (8% of the insulator's calculated gap), mostly too low. That missed our marks, but beat predicting no change between like cases. Against 36 measured valence offsets at insulators, HSE06 was 0.73 eV off on average (36% of their size), mostly too low. That missed our marks, but beat predicting no change between like cases. HSE06's isotropic hyperfine couplings were a median of 22% from 9 measured ones. That missed our marks, but beat predicting no change between like cases. For HfO₂/SiO₂ on Si₀.₇₅Ge₀.₂₅(001), the HSE06 barrier for holes from amorphous HfO₂ into amorphous SiO₂, as a mean over its interfaces, is 0.54 eV (53%) under the median of 2 laboratories' measurements. "}, {"for": ["50%: a dangling bond on Si, backed by one Ge, one O and one Si, with Si₀.₅Ge₀.₅"], "about": "Plane-wave PAW DFT, with waves that fade out about a cutoff of 510 eV and end at 561, the one k-point (¼, ¼, ¼) and 0.01 eV of Gaussian smearing. The meta-GGA r²SCAN and the screened hybrid HSE06 each relaxed all the atoms, at a fixed lattice. The learned potential PET-MAD proposed the forms. Each defect is in its lowest held charge, and a group such as OH is whole unless a note says otherwise. A layer's band edges are calculated apart, in the same functional on a k-mesh, and lined up by the potential at its inner atoms. They are the bulk material's, and lack a thin layer's confinement, though a monolayer's are those of the lone sheet. A crystal's have r²SCAN's shift from spin–orbit coupling, which nothing else has, and a glass's lie in the tails of its bands. Against 10 measured activation energies of H₂'s reaction with dangling bonds and of the H's loss, with zero-point terms, HSE06 was 0.35 eV off on average (16% of their size). That missed our marks, but beat predicting no change between like cases. The others' mean misses were: HISS 0.36 eV (17%), r²SCAN 0.39 eV (18%). At the Si and Ge of a channel, its barriers counted from H₂ in the gas were on average 0.33 eV too low (21%), and its energies to free an H atom 0.48 eV too high (18%). Some of the measured barriers count from H₂ dissolved in the oxide, which could move that first error by 0.1 eV (6%) either way. Those are all in Si, SiGe, SiC or SiO₂, and no other material's, passivant's or step's energy was checked. r²SCAN's anharmonic X–H stretches were on average 2.6% from 12 measured ones, some of them on free surfaces. That failed our check, as it did no better between like cases than predicting no change. Against 10 measured levels of dangling bonds at Si and SiC under SiO₂, HSE06 was 0.58 eV off on average (28% of the gap). That failed our check, as it did no better between like cases than predicting no change. On Si its +1/0 levels were on average 0.31 eV too low (28%), and its 0/−1 levels 0.13 eV too high (12%). On SiC those of a C adatom over a second-layer C, which may not be the measured centre, were 2.01 eV too high (62%). Against 46 measured levels of main-group defects in bulk crystals, placed in the middle of such stacks' channels, HSE06 gave a value for 43, and was 0.13 eV off on average (7% of the gap). That missed our marks, but beat predicting no change between like cases. Against 24 measured levels of transition metals placed likewise, HSE06 was 0.18 eV off on average (13% of the gap). That passed our check. Against 9 measured levels in insulators, which are less surely assigned, HSE06 gave a value for 7, and was 0.54 eV off on average (8% of the insulator's calculated gap), mostly too low. That missed our marks, but beat predicting no change between like cases. Against 36 measured valence offsets at insulators, HSE06 was 0.73 eV off on average (36% of their size), mostly too low. That missed our marks, but beat predicting no change between like cases. HSE06's isotropic hyperfine couplings were a median of 22% from 9 measured ones. That missed our marks, but beat predicting no change between like cases. For HfO₂/SiO₂ on Si₀.₅Ge₀.₅(001), the HSE06 barrier for holes from amorphous HfO₂ into amorphous SiO₂, as a mean over its interfaces, is 0.54 eV (53%) under the median of 2 laboratories' measurements. For HfO₂/SiO₂ on Si₀.₅Ge₀.₅(001), the HSE06 barrier for electrons from Si₀.₅Ge₀.₅ into amorphous SiO₂, as a mean over its interfaces, is 0.75 eV (24%) under one laboratory's measurement. "}], "members": [{"member": "0%: a dangling bond on Si, backed by two Si and one O, with Si", "note": "The stack was built round an H atom at this site, so a larger passivant may have less room than one that was there as the insulator grew.", "HSE06": 5.97, "HISS": 6.09, "r²SCAN": 6.14}, {"member": "25%: a dangling bond on Si, backed by one Ge, one O and one Si, with Si₀.₇₅Ge₀.₂₅", "note": "The stack was built round an H atom at this site, so a larger passivant may have less room than one that was there as the insulator grew.", "HSE06": 5.95, "HISS": 6.09, "r²SCAN": 6.13}, {"member": "50%: a dangling bond on Si, backed by one Ge, one O and one Si, with Si₀.₅Ge₀.₅", "note": "The stack was built round an H atom at this site, so a larger passivant may have less room than one that was there as the insulator grew.", "HSE06": 5.98, "HISS": 6.11, "r²SCAN": 6.15}], "agreement": {"margin": 0.05, "all methods": {"on_each_member's_sign": {"agree": 3, "disagree": 0}, "on_each_pair's_order": {"agree": 0, "disagree": 0, "too_close_to_tell": 3}}, "HISS against HSE06": {"on_each_member's_sign": {"agree": 3, "disagree": 0}, "on_each_pair's_order": {"agree": 0, "disagree": 0, "too_close_to_tell": 3}, "mean_difference": 0.13, "mean_absolute_difference_as_percent_of_the_mean_size": 2.2, "mean_absolute_difference_in_changes_between_members_as_percent_of_their_mean_size": null}, "r²SCAN against HSE06": {"on_each_member's_sign": {"agree": 3, "disagree": 0}, "on_each_pair's_order": {"agree": 0, "disagree": 0, "too_close_to_tell": 3}, "mean_difference": 0.173, "mean_absolute_difference_as_percent_of_the_mean_size": 2.9, "mean_absolute_difference_in_changes_between_members_as_percent_of_their_mean_size": null}}}, {"quantity": "the energy that passivation takes up, in eV, with atoms exchanged with their elements and the Fermi level at mid-gap in the material that each member names", "methods_and_checks": [{"for": ["0%: a dangling bond on Si, backed by two Si and one O, with Si"], "about": "Plane-wave PAW DFT, with waves that fade out about a cutoff of 510 eV and end at 561, the one k-point (¼, ¼, ¼) and 0.01 eV of Gaussian smearing. The meta-GGA r²SCAN and the screened hybrid HSE06 each relaxed all the atoms, at a fixed lattice. The learned potential PET-MAD proposed the forms. Each defect is in its lowest held charge, and a group such as OH is whole unless a note says otherwise. A layer's band edges are calculated apart, in the same functional on a k-mesh, and lined up by the potential at its inner atoms. They are the bulk material's, and lack a thin layer's confinement, though a monolayer's are those of the lone sheet. A crystal's have r²SCAN's shift from spin–orbit coupling, which nothing else has, and a glass's lie in the tails of its bands. Against 10 measured activation energies of H₂'s reaction with dangling bonds and of the H's loss, with zero-point terms, HSE06 was 0.35 eV off on average (16% of their size). That missed our marks, but beat predicting no change between like cases. The others' mean misses were: HISS 0.36 eV (17%), r²SCAN 0.39 eV (18%). At the Si and Ge of a channel, its barriers counted from H₂ in the gas were on average 0.33 eV too low (21%), and its energies to free an H atom 0.48 eV too high (18%). Some of the measured barriers count from H₂ dissolved in the oxide, which could move that first error by 0.1 eV (6%) either way. Those are all in Si, SiGe, SiC or SiO₂, and no other material's, passivant's or step's energy was checked. r²SCAN's anharmonic X–H stretches were on average 2.6% from 12 measured ones, some of them on free surfaces. That failed our check, as it did no better between like cases than predicting no change. Against 10 measured levels of dangling bonds at Si and SiC under SiO₂, HSE06 was 0.58 eV off on average (28% of the gap). That failed our check, as it did no better between like cases than predicting no change. On Si its +1/0 levels were on average 0.31 eV too low (28%), and its 0/−1 levels 0.13 eV too high (12%). On SiC those of a C adatom over a second-layer C, which may not be the measured centre, were 2.01 eV too high (62%). Against 46 measured levels of main-group defects in bulk crystals, placed in the middle of such stacks' channels, HSE06 gave a value for 43, and was 0.13 eV off on average (7% of the gap). That missed our marks, but beat predicting no change between like cases. Against 24 measured levels of transition metals placed likewise, HSE06 was 0.18 eV off on average (13% of the gap). That passed our check. Against 9 measured levels in insulators, which are less surely assigned, HSE06 gave a value for 7, and was 0.54 eV off on average (8% of the insulator's calculated gap), mostly too low. That missed our marks, but beat predicting no change between like cases. Against 36 measured valence offsets at insulators, HSE06 was 0.73 eV off on average (36% of their size), mostly too low. That missed our marks, but beat predicting no change between like cases. HSE06's isotropic hyperfine couplings were a median of 22% from 9 measured ones. That missed our marks, but beat predicting no change between like cases. For HfO₂/SiO₂ on Si(001), the HSE06 barrier for holes from Si into amorphous SiO₂, as a mean over its interfaces, is 0.61 eV (14%) under the median of 4 laboratories' measurements. For HfO₂/SiO₂ on Si(001), the HSE06 barrier for holes from amorphous HfO₂ into amorphous SiO₂, as a mean over its interfaces, is 0.54 eV (53%) under the median of 2 laboratories' measurements. For HfO₂/SiO₂ on Si(001), the HSE06 barrier for electrons from the valence edge of Si into amorphous SiO₂, as a mean over its interfaces, is 0.63 eV (15%) under the median of 2 laboratories' measurements. "}, {"for": ["25%: a dangling bond on Si, backed by one Ge, one O and one Si, with Si₀.₇₅Ge₀.₂₅"], "about": "Plane-wave PAW DFT, with waves that fade out about a cutoff of 510 eV and end at 561, the one k-point (¼, ¼, ¼) and 0.01 eV of Gaussian smearing. The meta-GGA r²SCAN and the screened hybrid HSE06 each relaxed all the atoms, at a fixed lattice. The learned potential PET-MAD proposed the forms. Each defect is in its lowest held charge, and a group such as OH is whole unless a note says otherwise. A layer's band edges are calculated apart, in the same functional on a k-mesh, and lined up by the potential at its inner atoms. They are the bulk material's, and lack a thin layer's confinement, though a monolayer's are those of the lone sheet. A crystal's have r²SCAN's shift from spin–orbit coupling, which nothing else has, and a glass's lie in the tails of its bands. Against 10 measured activation energies of H₂'s reaction with dangling bonds and of the H's loss, with zero-point terms, HSE06 was 0.35 eV off on average (16% of their size). That missed our marks, but beat predicting no change between like cases. The others' mean misses were: HISS 0.36 eV (17%), r²SCAN 0.39 eV (18%). At the Si and Ge of a channel, its barriers counted from H₂ in the gas were on average 0.33 eV too low (21%), and its energies to free an H atom 0.48 eV too high (18%). Some of the measured barriers count from H₂ dissolved in the oxide, which could move that first error by 0.1 eV (6%) either way. Those are all in Si, SiGe, SiC or SiO₂, and no other material's, passivant's or step's energy was checked. r²SCAN's anharmonic X–H stretches were on average 2.6% from 12 measured ones, some of them on free surfaces. That failed our check, as it did no better between like cases than predicting no change. Against 10 measured levels of dangling bonds at Si and SiC under SiO₂, HSE06 was 0.58 eV off on average (28% of the gap). That failed our check, as it did no better between like cases than predicting no change. On Si its +1/0 levels were on average 0.31 eV too low (28%), and its 0/−1 levels 0.13 eV too high (12%). On SiC those of a C adatom over a second-layer C, which may not be the measured centre, were 2.01 eV too high (62%). Against 46 measured levels of main-group defects in bulk crystals, placed in the middle of such stacks' channels, HSE06 gave a value for 43, and was 0.13 eV off on average (7% of the gap). That missed our marks, but beat predicting no change between like cases. Against 24 measured levels of transition metals placed likewise, HSE06 was 0.18 eV off on average (13% of the gap). That passed our check. Against 9 measured levels in insulators, which are less surely assigned, HSE06 gave a value for 7, and was 0.54 eV off on average (8% of the insulator's calculated gap), mostly too low. That missed our marks, but beat predicting no change between like cases. Against 36 measured valence offsets at insulators, HSE06 was 0.73 eV off on average (36% of their size), mostly too low. That missed our marks, but beat predicting no change between like cases. HSE06's isotropic hyperfine couplings were a median of 22% from 9 measured ones. That missed our marks, but beat predicting no change between like cases. For HfO₂/SiO₂ on Si₀.₇₅Ge₀.₂₅(001), the HSE06 barrier for holes from amorphous HfO₂ into amorphous SiO₂, as a mean over its interfaces, is 0.54 eV (53%) under the median of 2 laboratories' measurements. "}, {"for": ["50%: a dangling bond on Si, backed by one Ge, one O and one Si, with Si₀.₅Ge₀.₅"], "about": "Plane-wave PAW DFT, with waves that fade out about a cutoff of 510 eV and end at 561, the one k-point (¼, ¼, ¼) and 0.01 eV of Gaussian smearing. The meta-GGA r²SCAN and the screened hybrid HSE06 each relaxed all the atoms, at a fixed lattice. The learned potential PET-MAD proposed the forms. Each defect is in its lowest held charge, and a group such as OH is whole unless a note says otherwise. A layer's band edges are calculated apart, in the same functional on a k-mesh, and lined up by the potential at its inner atoms. They are the bulk material's, and lack a thin layer's confinement, though a monolayer's are those of the lone sheet. A crystal's have r²SCAN's shift from spin–orbit coupling, which nothing else has, and a glass's lie in the tails of its bands. Against 10 measured activation energies of H₂'s reaction with dangling bonds and of the H's loss, with zero-point terms, HSE06 was 0.35 eV off on average (16% of their size). That missed our marks, but beat predicting no change between like cases. The others' mean misses were: HISS 0.36 eV (17%), r²SCAN 0.39 eV (18%). At the Si and Ge of a channel, its barriers counted from H₂ in the gas were on average 0.33 eV too low (21%), and its energies to free an H atom 0.48 eV too high (18%). Some of the measured barriers count from H₂ dissolved in the oxide, which could move that first error by 0.1 eV (6%) either way. Those are all in Si, SiGe, SiC or SiO₂, and no other material's, passivant's or step's energy was checked. r²SCAN's anharmonic X–H stretches were on average 2.6% from 12 measured ones, some of them on free surfaces. That failed our check, as it did no better between like cases than predicting no change. Against 10 measured levels of dangling bonds at Si and SiC under SiO₂, HSE06 was 0.58 eV off on average (28% of the gap). That failed our check, as it did no better between like cases than predicting no change. On Si its +1/0 levels were on average 0.31 eV too low (28%), and its 0/−1 levels 0.13 eV too high (12%). On SiC those of a C adatom over a second-layer C, which may not be the measured centre, were 2.01 eV too high (62%). Against 46 measured levels of main-group defects in bulk crystals, placed in the middle of such stacks' channels, HSE06 gave a value for 43, and was 0.13 eV off on average (7% of the gap). That missed our marks, but beat predicting no change between like cases. Against 24 measured levels of transition metals placed likewise, HSE06 was 0.18 eV off on average (13% of the gap). That passed our check. Against 9 measured levels in insulators, which are less surely assigned, HSE06 gave a value for 7, and was 0.54 eV off on average (8% of the insulator's calculated gap), mostly too low. That missed our marks, but beat predicting no change between like cases. Against 36 measured valence offsets at insulators, HSE06 was 0.73 eV off on average (36% of their size), mostly too low. That missed our marks, but beat predicting no change between like cases. HSE06's isotropic hyperfine couplings were a median of 22% from 9 measured ones. That missed our marks, but beat predicting no change between like cases. For HfO₂/SiO₂ on Si₀.₅Ge₀.₅(001), the HSE06 barrier for holes from amorphous HfO₂ into amorphous SiO₂, as a mean over its interfaces, is 0.54 eV (53%) under the median of 2 laboratories' measurements. For HfO₂/SiO₂ on Si₀.₅Ge₀.₅(001), the HSE06 barrier for electrons from Si₀.₅Ge₀.₅ into amorphous SiO₂, as a mean over its interfaces, is 0.75 eV (24%) under one laboratory's measurement. "}], "members": [{"member": "0%: a dangling bond on Si, backed by two Si and one O, with Si", "note": "The stack was built round an H atom at this site, so a larger passivant may have less room than one that was there as the insulator grew.", "HSE06": -5.19, "HISS": -5.44, "r²SCAN": -5.28}, {"member": "25%: a dangling bond on Si, backed by one Ge, one O and one Si, with Si₀.₇₅Ge₀.₂₅", "note": "The stack was built round an H atom at this site, so a larger passivant may have less room than one that was there as the insulator grew.", "HSE06": -5.18, "HISS": -5.44, "r²SCAN": -5.28}, {"member": "50%: a dangling bond on Si, backed by one Ge, one O and one Si, with Si₀.₅Ge₀.₅", "note": "The stack was built round an H atom at this site, so a larger passivant may have less room than one that was there as the insulator grew.", "HSE06": -5.2, "HISS": -5.46, "r²SCAN": -5.3}], "agreement": {"margin": 0.05, "all methods": {"on_each_member's_sign": {"agree": 3, "disagree": 0}, "on_each_pair's_order": {"agree": 0, "disagree": 0, "too_close_to_tell": 3}}, "HISS against HSE06": {"on_each_member's_sign": {"agree": 3, "disagree": 0}, "on_each_pair's_order": {"agree": 0, "disagree": 0, "too_close_to_tell": 3}, "mean_difference": -0.257, "mean_absolute_difference_as_percent_of_the_mean_size": 4.9, "mean_absolute_difference_in_changes_between_members_as_percent_of_their_mean_size": null}, "r²SCAN against HSE06": {"on_each_member's_sign": {"agree": 3, "disagree": 0}, "on_each_pair's_order": {"agree": 0, "disagree": 0, "too_close_to_tell": 3}, "mean_difference": -0.0967, "mean_absolute_difference_as_percent_of_the_mean_size": 1.9, "mean_absolute_difference_in_changes_between_members_as_percent_of_their_mean_size": null}}}]}